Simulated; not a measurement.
{"formula": "W2NiRh", "space_group": "Pmm2", "property": "electric field gradients and quadrupole couplings", "method": {"name": "r²SCAN", "program": "our DFT code", "known_error": "In our tests on 74 crystals, 83 quadrupole couplings of various elements lay typically 10% from the measured ones, and within 25% four times in five, though small ones can be far off."}, "notes": ["The gradients are for atoms at rest. Vzz is the tensor's principal value of largest size. A coupling is the size of eQVzz/h, for the isotope's tabulated quadrupole moment Q (Stone, IAEA, INDC(NDS)-0833, 2021). A site's number counts its element's sites in the structure's order.", "Spin–orbit coupling is left out, which can move the gradients at and beside W. In our tests it moved some heavy elements' by next to nothing, and Bi's in Bi₂Se₃ by over half.", "The gradient at Ni is less sure than the known error says. In our repeats of gradients over 0.3 × 10²¹ V/m² that passed our other checks, our DFT code's and VASP's sizes differed by over a quarter at 17 of 48 sites of Ni and 12 of 44 of Ir, against 4% of all others.", "We haven't compared a gradient at W1 and W2 with measurement, so the known error doesn't cover it."], "caution": "Some of these results are doubtful; see the notes after them.", "values": {"sites": {"W1": {"Vzz_1e21_V_per_m2": -21.0, "asymmetry": 0.3}, "W2": {"Vzz_1e21_V_per_m2": -8.38, "asymmetry": 0.66}, "Ni": {"Vzz_1e21_V_per_m2": 1.1, "asymmetry": 0.51, "Vzz_axis": "along a (towards a neighbouring Ni)", "isotope": "61Ni", "quadrupole_coupling_size_MHz": 4.3, "highest_NQR_line_MHz": 2.24}, "Rh": {"Vzz_1e21_V_per_m2": -2.48, "asymmetry": 0.37}}}, "structure": {"cell": {"a": 2.702, "b": 4.336, "c": 4.749}, "sites": [["W", "1a", 0, 0, 0], ["W", "1b", 0, 0.5, 0.3455], ["Ni", "1c", 0.5, 0, 0.4942], ["Rh", "1d", 0.5, 0.5, 0.8273]], "relaxed_in": "r²SCAN", "starting_structure": "a calculated one from the Alexandria database"}, "ground_state": {"method": "r²SCAN", "program": "our DFT code", "energy_above_hull_meV_per_atom": 107, "magnetic_order": "none"}, "notes_on_the_results": {"notes": ["By Löwdin's projections, Ni's d orbitals hold 8.76 electrons, and dxy + dx²−y² − (dxz + dyz)/2 − dz² is −0.07, with z along the axis of Vzz. These counts move charge from anions to cations, so they compare only between sites with like neighbours, and to about 0.03 electron. A positive imbalance makes Vzz more positive, but uneven p orbitals, which aren't counted, often outweigh it.", "At W1, W2 and Rh, a coarser mesh of k-points may change the gradient by up to a quarter, or by 0.04 × 10²¹ V/m² where it is small."]}, "run_times": {"this_property": ["Our DFT code, r²SCAN single point with electric field gradients, 2 runs (4 atoms): 24 s (6,864 k-points) and 49 s (17,748 k-points) on 16 vCPUs (AMD EPYC).", "Our DFT code, r²SCAN single point (4 atoms, 3,740 k-points): 56 s on 4 vCPUs (AMD EPYC).", "Together these used 23 vCPU-minutes."]}}